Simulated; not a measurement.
{"material": "amorphous SiO₂/largely crystalline HfO₂ with an oxide layer of 75% Ba and 25% Po", "family": "dipole layers between amorphous silica and largely crystalline hafnia", "design": {"dopant": "Ba", "codopant": "Po", "share": 25}, "added_cations_1e14_per_cm2": {"Ba": 5.44, "Po": 1.81}, "method": "Learned potentials made this structure. NEP89 quenched the two films, and PET-MAD relaxed them, and then, with every mass set to 25 u, melted the middle of the stack at 5000 K, held it at 3200 K for 4.5 ps, cooled it to 1400 K in 9 ps and then to 100 K, and relaxed it. r²SCAN at 500 eV (PAW, Γ point, dipole correction) then relaxed it for up to 12 steps, towards 0.12 eV/Å. Atoms tagged 0 stayed where the potentials put them, and those tagged 2 moved as one body. The undoped stacks' and crystalline oxides' values were calculated beforehand in the DFT code, with the same PAW files. A threshold shift is the vacuum step of a blank, which is the same stack with a layer of HfO₂, less this stack's.", "check_against_measurements": "This method missed its check: for six elements, differences between mean shifts were 0.32 V off, where 0.25 was allowed and predicting no change gives 0.44. That supports a large change's direction, and not its size. The other quantities are unchecked. No measured shift was compared for Ba. No measured shift was compared for Po.", "limits": "There is no silicon channel, gate metal or fixed charge, and the layer was put at the interface by hand. The potentials have no explicit long-range electrostatics. PET-MAD's energies favour large dipoles more than r²SCAN's do, so it probably exaggerates differences between layers. The slab's free faces can set its gap. The melt's height is fixed by an assumed volume for each oxide, which the added thickness mostly repeats.", "note": "This is one small glass. Its step scatters from glass to glass by 0.6 to 1.2 V, depending on the layer, so only the mean of many is a prediction. A state's shares are as the DFT code divides it among the atoms, and another division would give other shares.", "zero_of_the_shifts": "The blank only adds HfO₂ to HfO₂, which should shift nothing, yet its vacuum step lies 0.26 ± 0.05 V from that of the stack with no layer, for an unknown cause. So the zero of these shifts is unsure by about that much, and those from the blank were mostly more negative than the measured ones.", "threshold_shift_of_all_cells_V": {"mean": -1.208, "standard_error": 0.083, "cells": 128, "mean_from_the_stack_with_no_layer": -0.944}, "r2SCAN": {"vacuum_step_hafnia_less_silica_eV": -0.153, "slab_gap_eV": 2.903, "highest_filled_state_shares": {"Si": 0.0, "O": 0.94, "Hf": 0.04, "Po": 0.0, "Ba": 0.01}, "lowest_empty_state_shares": {"Si": 0.03, "O": 0.49, "Hf": 0.02, "Po": 0.44, "Ba": 0.01}, "threshold_shift_V": -1.688, "largest_force_left_eV_per_angstrom": 0.11, "dopants": {"Ba": {"effective_coordination_number": 5.75, "oxygen_bond_angstrom": 2.696, "share_of_its_oxygens_on_Si": 0.43, "share_of_its_oxygens_on_Hf": 0.6}, "Po": {"effective_coordination_number": 3.65, "oxygen_bond_angstrom": 2.084, "share_of_its_oxygens_on_Si": 0.38, "share_of_its_oxygens_on_Hf": 0.5}}, "Si_O_Si_bridges": 43, "oxygens_on_one_Si": 10, "O_O_bonds": 0}, "structure_from_the_learned_potentials": {"cell_angstrom": [10.5, 10.5, 30.0], "elements": "Si O O O O Si Si O O O Si O Si O O Si Si O Si Si O O O O O O O Si O O Si O O O O O O O Si O Si Si O O Si O Si O O O O Si O O O O Si O O O Si O O Si O O Si O O Si Si Si O O O O Hf O O Hf Hf O O O O O Hf O O O O O Hf O O O Hf O O O O O O Hf O O Hf Hf Hf O O O O O Hf O O Hf Hf Hf O O Hf O O Hf O O O O Hf Hf O O Hf O Hf O Hf Hf O Hf Hf O Po O O O O O Ba Ba Ba Po O Ba Ba O Ba O O O", "tags": "111110100100100011010101010011010011110010011010100100100001111001011011112111211211121112121122212211112122121221111112222221212122112222122222111111111111111111", "positions_angstrom": [[9.109, 4.39, 11.744], [8.887, 5.916, 18.789], [3.834, 7.761, 12.06], [6.213, 7.14, 14.105], [8.931, 5.852, 11.066], [1.683, 9.349, 6.077], [9.154, 6.842, 9.759], [3.358, 4.165, 8.672], [4.925, 0.256, 5.834], [8.966, 8.242, 10.563], [9.61, 0.079, 6.261], [5.833, 0.377, 8.301], [3.211, 1.648, 11.624], [0.012, 7.313, 8.953], [5.95, 8.423, 5.505], [5.747, 9.278, 8.571], [8.688, 2.009, 10.119], [1.653, 1.157, 11.901], [7.364, 8.308, 6.349], [7.632, 2.034, 12.883], [2.105, 6.207, 7.92], [2.734, 1.909, 16.293], [8.967, 1.576, 6.083], [9.329, 3.44, 10.476], [4.511, 8.769, 7.625], [5.312, 8.818, 10.025], [7.072, 8.589, 7.932], [4.584, 9.181, 6.031], [9.856, 0.951, 10.399], [3.537, 2.85, 12.61], [1.116, 0.447, 8.382], [6.11, 1.494, 13.392], [8.209, 4.13, 6.773], [3.106, 8.949, 5.354], [7.937, 7.628, 16.889], [0.49, 7.116, 12.225], [8.652, 1.563, 13.986], [8.501, 7.981, 13.051], [8.014, 2.541, 7.005], [8.266, 6.064, 8.673], [9.739, 8.176, 12.004], [0.682, 6.831, 7.548], [0.907, 7.991, 6.47], [0.023, 9.605, 12.167], [6.822, 7.875, 12.847], [1.533, 2.036, 8.367], [5.307, 0.071, 13.043], [8.243, 2.182, 8.577], [1.656, 5.354, 10.529], [2.145, 10.183, 7.388], [6.48, 2.259, 6.597], [0.592, 0.219, 11.117], [10.131, 0.107, 7.818], [10.202, 5.732, 6.892], [2.762, 7.419, 15.444], [7.892, 6.78, 6.18], [8.597, 5.654, 7.124], [3.987, 2.076, 7.407], [8.492, 9.428, 5.941], [0.01, 4.537, 12.557], [1.207, 5.603, 12.122], [4.016, 6.366, 9.854], [7.586, 1.634, 11.268], [5.31, 1.259, 7.038], [0.48, 10.253, 5.383], [3.468, 1.998, 10.062], [3.064, 2.584, 8.605], [1.38, 10.186, 9.804], [6.256, 7.03, 11.497], [2.675, 5.5, 9.24], [4.77, 7.496, 10.807], [8.558, 6.204, 17.179], [8.678, 8.549, 19.649], [5.393, 0.506, 19.003], [1.978, 9.402, 22.833], [5.802, 3.005, 18.664], [1.319, 6.75, 16.789], [7.095, 10.188, 17.079], [8.976, 9.402, 22.831], [3.925, 9.624, 19.312], [1.944, 1.534, 20.593], [3.728, 9.076, 24.645], [3.706, 5.478, 20.977], [0.734, 8.602, 17.497], [5.762, 8.458, 19.404], [1.973, 1.429, 22.631], [7.215, 4.357, 19.092], [0.216, 5.519, 21.022], [3.59, 2.635, 20.279], [5.477, 4.15, 22.831], [9.015, 0.472, 19.045], [8.978, 4.154, 22.835], [5.284, 6.74, 20.443], [0.072, 0.746, 16.945], [3.726, 1.383, 24.586], [0.226, 6.635, 24.596], [3.728, 0.015, 23.115], [7.16, 0.422, 20.9], [7.227, 6.634, 24.591], [1.978, 4.154, 22.83], [0.497, 7.967, 20.35], [0.247, 0.163, 21.009], [7.216, 3.063, 20.808], [0.013, 9.605, 19.235], [0.229, 3.824, 24.645], [1.985, 6.153, 18.523], [5.476, 7.929, 24.221], [0.226, 0.017, 23.116], [5.523, 1.891, 20.479], [7.225, 3.824, 24.646], [0.401, 2.689, 20.357], [0.226, 9.077, 24.644], [8.974, 1.43, 22.634], [3.461, 7.91, 20.261], [1.947, 6.545, 20.508], [2.376, 5.378, 13.187], [3.675, 9.6, 17.322], [9.016, 1.946, 20.426], [9.185, 6.815, 20.536], [8.976, 7.93, 24.222], [8.978, 6.681, 22.637], [3.728, 6.634, 24.593], [5.476, 2.678, 24.221], [5.474, 1.429, 22.635], [0.226, 1.384, 24.588], [7.23, 9.89, 19.017], [7.225, 9.075, 24.646], [1.957, 0.15, 19.006], [5.474, 6.677, 22.638], [5.534, 5.732, 18.792], [8.977, 2.678, 24.221], [1.976, 7.931, 24.225], [4.301, 3.981, 15.201], [7.238, 5.842, 20.867], [0.227, 5.269, 23.122], [5.478, 9.4, 22.829], [3.728, 5.267, 23.12], [7.227, 1.382, 24.592], [1.899, 0.133, 16.775], [7.227, 5.266, 23.119], [1.975, 6.681, 22.64], [1.977, 2.678, 24.217], [7.228, 0.016, 23.118], [3.726, 3.824, 24.645], [2.715, 8.7, 13.845], [4.196, 0.364, 11.909], [6.429, 9.466, 12.675], [1.725, 4.717, 16.192], [1.493, 9.921, 14.941], [4.439, 9.958, 14.329], [5.45, 1.436, 16.446], [3.525, 4.085, 18.193], [5.475, 7.544, 16.559], [2.454, 3.484, 14.7], [9.986, 6.094, 16.384], [5.117, 4.947, 12.938], [9.702, 3.118, 16.477], [7.613, 4.886, 16.953], [9.071, 9.653, 15.505], [3.724, 0.192, 21.041], [8.748, 3.108, 18.782], [7.866, 3.758, 12.66]]}, "structure_after_r2SCAN": {"cell_angstrom": [10.5, 10.5, 30.0], "elements": "Si O O O O Si Si O O O Si O Si O O Si Si O Si Si O O O O O O O Si O O Si O O O O O O O Si O Si Si O O Si O Si O O O O Si O O O O Si O O O Si O O Si O O Si O O Si Si Si O O O O Hf O O Hf Hf O O O O O Hf O O O O O Hf O O O Hf O O O O O O Hf O O Hf Hf Hf O O O O O Hf O O Hf Hf Hf O O Hf O O Hf O O O O Hf Hf O O Hf O Hf O Hf Hf O Hf Hf O Po O O O O O Ba Ba Ba Po O Ba Ba O Ba O O O", "tags": "111110100100100011010101010011010011110010011010100100100001111001011011112111211211121112121122212211112122121221111112222221212122112222122222111111111111111111", "positions_angstrom": [[9.082, 4.537, 11.703], [8.704, 6.666, 18.537], [3.806, 7.861, 12.053], [6.147, 7.303, 14.048], [8.876, 6.006, 11.068], [1.683, 9.349, 6.077], [9.118, 6.925, 9.728], [3.358, 4.165, 8.672], [4.925, 0.256, 5.834], [8.938, 8.364, 10.468], [9.61, 0.079, 6.261], [5.833, 0.377, 8.301], [3.263, 1.748, 11.624], [0.012, 7.313, 8.953], [5.95, 8.423, 5.505], [5.747, 9.278, 8.571], [8.73, 2.137, 10.101], [1.738, 1.162, 11.91], [7.364, 8.308, 6.349], [7.686, 2.205, 12.816], [2.105, 6.207, 7.92], [2.525, 2.317, 16.185], [8.967, 1.576, 6.083], [9.277, 3.618, 10.404], [4.511, 8.769, 7.625], [5.263, 8.876, 10.018], [7.072, 8.589, 7.932], [4.584, 9.181, 6.031], [9.975, 1.177, 10.391], [3.55, 2.972, 12.574], [1.116, 0.447, 8.382], [6.194, 1.652, 13.368], [8.209, 4.13, 6.773], [3.106, 8.949, 5.354], [7.819, 8.123, 16.47], [0.476, 7.258, 12.089], [8.789, 1.774, 13.836], [8.49, 8.062, 12.978], [8.014, 2.541, 7.005], [8.266, 6.064, 8.673], [9.702, 8.291, 11.921], [0.682, 6.831, 7.548], [0.907, 7.991, 6.47], [-0.044, 9.732, 12.13], [6.816, 7.995, 12.808], [1.533, 2.036, 8.367], [5.404, 0.232, 13.018], [8.243, 2.182, 8.577], [1.61, 5.384, 10.474], [2.145, 10.183, 7.388], [6.48, 2.259, 6.597], [0.617, 0.321, 11.113], [10.131, 0.107, 7.818], [10.202, 5.732, 6.892], [2.683, 7.818, 15.181], [7.892, 6.78, 6.18], [8.597, 5.654, 7.124], [3.987, 2.076, 7.407], [8.492, 9.428, 5.941], [-0.013, 4.681, 12.5], [1.178, 5.745, 12.043], [3.995, 6.389, 9.875], [7.627, 1.74, 11.226], [5.31, 1.259, 7.038], [0.48, 10.253, 5.383], [3.485, 2.005, 10.042], [3.064, 2.584, 8.605], [1.353, 10.196, 9.809], [6.241, 7.141, 11.467], [2.675, 5.5, 9.24], [4.735, 7.556, 10.807], [8.446, 6.736, 16.894], [8.58, 9.294, 19.318], [5.266, 1.18, 18.76], [1.838, 10.168, 22.599], [5.756, 3.648, 18.436], [1.221, 7.232, 16.566], [7.042, 10.777, 16.857], [8.837, 10.168, 22.598], [3.83, 10.278, 19.144], [1.86, 2.199, 20.352], [3.589, 9.842, 24.412], [3.571, 6.183, 20.748], [0.719, 9.074, 17.202], [5.671, 9.139, 19.229], [1.834, 2.196, 22.398], [7.098, 5.058, 18.92], [0.065, 6.266, 20.78], [3.489, 3.306, 20.039], [5.337, 4.917, 22.598], [8.803, 1.302, 18.848], [8.838, 4.92, 22.601], [5.159, 7.42, 20.234], [-0.035, 0.997, 17.013], [3.587, 2.149, 24.352], [0.086, 7.401, 24.363], [3.589, 0.781, 22.881], [6.993, 1.112, 20.712], [7.088, 7.4, 24.357], [1.839, 4.92, 22.596], [0.386, 8.68, 19.994], [0.072, 0.908, 20.735], [7.083, 3.77, 20.619], [-0.152, 10.399, 18.926], [0.09, 4.59, 24.411], [1.902, 6.728, 18.309], [5.337, 8.696, 23.988], [0.087, 0.783, 22.882], [5.424, 2.576, 20.264], [7.086, 4.59, 24.413], [0.363, 3.386, 20.058], [0.087, 9.844, 24.411], [8.835, 2.196, 22.401], [3.351, 8.59, 20.067], [1.807, 7.253, 20.267], [2.36, 5.569, 13.085], [3.61, 10.107, 17.134], [8.945, 2.691, 20.27], [9.073, 7.57, 20.273], [8.837, 8.696, 23.989], [8.839, 7.448, 22.404], [3.589, 7.4, 24.36], [5.337, 3.445, 23.987], [5.335, 2.195, 22.402], [0.087, 2.15, 24.354], [7.102, 10.611, 18.818], [7.086, 9.841, 24.412], [1.903, 0.728, 18.812], [5.335, 7.443, 22.404], [5.418, 6.411, 18.572], [8.838, 3.445, 23.987], [1.837, 8.697, 23.992], [4.152, 4.313, 15.144], [7.116, 6.563, 20.646], [0.088, 6.035, 22.889], [5.338, 10.167, 22.596], [3.588, 6.034, 22.887], [7.088, 2.149, 24.359], [1.837, 0.468, 16.595], [7.088, 6.032, 22.886], [1.836, 7.448, 22.407], [1.838, 3.445, 23.984], [7.089, 0.783, 22.885], [3.587, 4.591, 24.412], [2.721, 9.114, 13.655], [4.285, 0.489, 11.887], [6.498, 9.61, 12.631], [1.567, 5.103, 16.02], [1.511, 10.371, 14.697], [4.512, 10.157, 14.287], [5.304, 1.97, 16.281], [3.475, 4.72, 17.988], [5.365, 8.131, 16.413], [2.311, 3.829, 14.629], [9.899, 6.586, 16.159], [5.101, 5.118, 12.956], [9.675, 3.528, 16.556], [7.533, 5.396, 16.75], [9.026, 10.041, 15.309], [3.63, 0.898, 20.821], [8.734, 3.946, 18.715], [7.83, 3.911, 12.591]]}, "run_times": ["melt and quench of 2 cells with the learned potential PET-MAD, 64 runs (162 atoms): 1,970 to 12,846 s each on 4 vCPUs (AMD EPYC, Intel Xeon).", "r²SCAN relaxation, 128 runs (162 atoms): 371 to 2,532 s each on 16 vCPUs (AMD EPYC, Intel Xeon).", "HSE06 single point, 4 runs (162 atoms): 584 to 1,464 s each on 16 vCPUs (AMD EPYC, Intel Xeon)."]}